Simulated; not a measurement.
{"material": "amorphous Ge₄₇Si₁₃Sb₉Te₃₁", "family": "selector and phase-change alloys", "design": {"base": "Ge", "second": "Te", "second_percent": 31, "third": "Sb", "third_percent": 9, "fourth": "Si", "fourth_percent": 13}, "nominal_atomic_percent": {"Ge": 47.0, "Sb": 9.0, "Si": 13.0, "Te": 31.0}, "method": "One cell of this glass, which learned potentials quenched from the melt and DFT then relaxed. One cell's values scatter about the glass's. The melts were cooled under a load, which was chosen to bring six trial glasses near their measured densities. So fast a quench leaves more disorder than a real glass has, and the composition may really crystallise or unmix. VASP then calculated the cells in r²SCAN+rVV10 at one k-point, without spin. A learned potential proposes how the ions follow a strain or a field, and directions in which it slides are pinned. That can leave one cell's modulus a fifth too high. The moduli are Voigt's averages, an upper bound. Neighbours are counted within 0.4 Å of the sum of their covalent radii but not across four-membered rings, and their means are over the atoms. The mean bond length averages each kind of bond's median. The formation energy is from the elements' crystals and molecules, with no correction. The electrons' responses are plain r²SCAN's. The spectrum is of independent electrons on a finer mesh, with the empty bands raised by HSE06's shift. Tauc's line is fitted where α is 100,000 to 400,000 per cm. The index is at 1550 nm, from that spectrum alone. The index leaves out the defects' absorption, below the Tauc gap or under 0.25 eV in r²SCAN. A nearly gapless cell's index can be a fifth from the others'.", "check_against_measurements": {"summary": "Against measurements on chalcogenide films and glasses, this method's mean error, and its root-mean-square error in a change, were: density 3% low and 4% (32 cases, and 1 with no value); Young's modulus 14% low and 20% (32 cases); index 7% high and 11% (18 cases); dielectric constant κ 4% high and 24% (8 cases, and 2 with no value); Tauc gap 22% low and 29% (27 cases). Over amorphous materials of all sorts, they were 1% high and 2% for 50 bond lengths, and 1% high and 13% for 53 coordination numbers. Between like materials the Tauc gap did no better than predicting no change. There were too few cases to judge dielectric constant κ. No formation energy or thermal conductivity was compared.", "properties": {"density": {"bar": "met", "least_change_taken_as_resolved": "10%"}, "Young's modulus": {"bar": "missed, with an error in a change of 20%, against a bar of 13% and 44% for predicting no change", "least_change_taken_as_resolved": "22%"}, "refractive index": {"bar": "missed, with an error in a change of 11%, against a bar of 3.5% and 22% for predicting no change", "least_change_taken_as_resolved": "13%"}, "mean bond length": {"bar": "missed, with an error in a change of 2.7% among films, against a bar of 2% and 22% for predicting no change", "least_change_taken_as_resolved": "4%"}, "mean coordination number": {"bar": "missed, with an error in a change of 13% (15% among films), against a bar of 10% and 69% for predicting no change", "least_change_taken_as_resolved": "17%"}}, "failed": {"Tauc gap, between like materials": "an error in a change of 29%, against a bar of 9% and 24% for predicting no change"}}, "atoms_in_the_cell": {"Ge": 46, "Sb": 8, "Si": 13, "Te": 30}, "density_g_per_cm3": 5.063, "youngs_modulus_gpa": 45.308, "mean_coordination": 3.278, "mean_bond_length_angstrom": 2.569, "formation_energy_ev_per_atom": 0.102, "bulk_modulus_gpa": 28.822, "shear_modulus_gpa": 18.299, "failures": [], "structure_from_the_learned_potential": {"cubic_cell_side_angstrom": 14.102, "positions_angstrom": {"Ge": [[3.413, 6.381, 2.492], [2.472, 4.082, 2.685], [5.917, 0.393, 4.879], [1.72, 11.514, 9.904], [1.097, 7.089, 5.731], [3.879, 1.55, 5.826], [4.415, 0.119, 9.338], [9.998, 6.501, 13.835], [10.403, 6.69, 10.298], [3.771, 1.138, 11.451], [1.318, 0.848, 11.808], [5.523, 12.059, 9.542], [10.224, 12.551, 6.207], [6.863, 0.1, 2.566], [7.691, 7.638, 2.671], [0.226, 8.372, 1.885], [6.937, 3.958, 0.011], [2.254, 8.386, 3.461], [7.477, 9.374, 0.911], [8.121, 5.5, 12.611], [4.265, 10.646, 12.736], [4.625, 4.304, 13.626], [11.907, 13.945, 4.94], [8.091, 8.934, 4.731], [3.971, 6.585, 0.143], [9.531, 8.667, 6.718], [8.029, 3.645, 2.21], [5.285, 8.706, 13.893], [0.029, 4.446, 2.559], [7.696, 9.375, 8.163], [0.884, 2.509, 13.692], [1.735, 6.436, 13.287], [5.613, 6.556, 3.6], [2.214, 13.534, 8.557], [10.628, 10.824, 2.216], [6.107, 12.227, 13.139], [13.92, 6.17, 0.787], [7.358, 11.799, 11.096], [8.965, 1.294, 1.486], [13.823, 0.727, 6.202], [7.684, 5.487, 8.768], [0.438, 10.028, 14.067], [0.367, 9.834, 8.6], [8.457, 13.35, 7.73], [6.77, 11.586, 7.56], [7.262, 11.967, 1.205]], "Sb": [[4.476, 0.734, 1.378], [2.124, 13.579, 5.914], [8.551, 9.384, 10.699], [5.411, 8.714, 5.215], [7.58, 1.524, 6.67], [2.764, 12.55, 2.006], [10.993, 6.594, 7.601], [3.929, 10.051, 10.176]], "Si": [[0.563, 2.979, 5.947], [2.295, 11.541, 13.759], [0.751, 1.118, 9.453], [12.803, 10.245, 5.112], [5.244, 1.788, 7.83], [12.127, 5.464, 13.422], [5.322, 0.368, 13.095], [11.149, 10.431, 6.778], [4.124, 3.531, 11.409], [1.016, 12.547, 12.04], [3.061, 2.857, 0.707], [12.729, 2.538, 1.982], [2.667, 3.402, 4.96]], "Te": [[4.24, 9.962, 2.198], [7.508, 1.692, 12.906], [6.307, 4.096, 4.138], [0.213, 0.652, 1.544], [9.276, 13.361, 10.224], [5.238, 4.054, 9.075], [9.236, 4.619, 6.747], [5.181, 12.035, 5.559], [9.635, 5.859, 2.295], [9.693, 12.687, 0.431], [0.903, 8.53, 11.987], [12.602, 0.502, 8.51], [12.315, 8.274, 3.619], [11.947, 10.242, 9.149], [6.606, 7.421, 11.547], [12.867, 11.731, 12.902], [9.859, 9.073, 13.775], [3.284, 5.546, 6.127], [11.361, 3.063, 13.981], [13.282, 4.97, 5.092], [9.261, 4.198, 10.679], [12.749, 5.609, 11.019], [1.344, 3.347, 8.357], [5.788, 7.662, 7.781], [0.952, 10.508, 6.125], [8.759, 11.544, 4.183], [1.848, 4.677, 11.315], [10.85, 1.898, 3.694], [1.055, 7.328, 8.461], [12.871, 12.113, 3.311]]}}, "structure_relaxed_by_dft": {"cubic_cell_side_angstrom": 14.079, "positions_angstrom": {"Ge": [[3.398, 6.437, 2.464], [2.453, 4.115, 2.685], [6.02, 0.566, 4.882], [1.727, 11.486, 9.878], [1.105, 7.085, 5.672], [3.958, 1.613, 5.873], [4.408, 0.112, 9.388], [10.021, 6.403, 13.753], [10.466, 6.6, 10.482], [3.713, 1.111, 11.504], [1.272, 0.841, 11.815], [5.502, 12.025, 9.56], [10.218, 12.616, 6.204], [6.818, 0.114, 2.576], [7.722, 7.66, 2.523], [0.158, 8.309, 1.965], [6.867, 3.982, 0.111], [2.267, 8.433, 3.506], [7.558, 9.325, 0.671], [8.061, 5.458, 12.592], [4.259, 10.498, 12.71], [4.554, 4.238, 13.644], [11.922, 13.948, 4.92], [8.082, 9.012, 4.611], [3.898, 6.55, 0.089], [9.489, 8.741, 6.643], [7.954, 3.634, 2.318], [5.378, 8.511, 13.688], [14.065, 4.443, 2.554], [7.659, 9.381, 8.12], [0.797, 2.577, 13.643], [1.643, 6.387, 13.271], [5.641, 6.648, 3.53], [2.217, 13.515, 8.544], [10.559, 10.847, 2.129], [6.047, 12.154, 13.205], [13.8, 6.131, 0.785], [7.32, 11.775, 11.147], [8.899, 1.254, 1.555], [13.852, 0.719, 6.162], [8.287, 5.739, 8.513], [0.362, 9.983, 0.023], [0.354, 9.869, 8.551], [8.434, 13.377, 7.754], [6.744, 11.607, 7.555], [7.078, 11.814, 1.382]], "Sb": [[4.396, 0.723, 1.546], [2.216, 13.617, 5.891], [8.526, 9.366, 10.678], [5.385, 8.784, 5.146], [7.611, 1.621, 6.778], [2.698, 12.418, 2.024], [11.008, 6.746, 7.69], [3.917, 9.987, 10.122]], "Si": [[0.558, 2.975, 5.91], [2.277, 11.432, 13.711], [0.712, 1.086, 9.439], [12.726, 10.285, 5.053], [5.265, 1.838, 7.948], [12.12, 5.271, 13.335], [5.222, 0.329, 13.202], [11.117, 10.496, 6.757], [4.057, 3.501, 11.422], [1.012, 12.5, 12.02], [2.959, 2.824, 0.723], [12.661, 2.526, 1.996], [2.675, 3.404, 4.952]], "Te": [[4.327, 10.038, 2.159], [7.426, 1.637, 13.06], [6.27, 4.223, 4.27], [0.261, 0.723, 1.569], [9.231, 13.365, 10.254], [5.389, 3.985, 9.294], [9.71, 4.515, 6.638], [5.316, 12.099, 5.448], [9.637, 5.818, 2.325], [9.553, 12.664, 0.38], [0.595, 8.424, 12.008], [12.56, 0.462, 8.452], [12.151, 8.259, 3.651], [11.91, 10.309, 9.141], [6.577, 7.337, 11.366], [12.817, 11.722, 12.875], [10.031, 8.958, 13.642], [3.238, 5.52, 6.211], [11.304, 2.92, 13.937], [13.251, 4.979, 5.065], [9.191, 4.141, 10.613], [12.747, 5.243, 10.901], [1.269, 3.324, 8.345], [5.925, 7.497, 7.572], [0.899, 10.535, 6.066], [8.792, 11.63, 4.138], [1.88, 4.768, 11.208], [10.816, 1.924, 3.759], [1.145, 7.386, 8.39], [12.78, 12.122, 3.209]]}}, "run_times": ["melt and quench on a learned NEP in LAMMPS, and an anneal on PET-MAD-S 1.6, 6 runs (97 to 103 atoms): 720 to 1,389 s each on 4 vCPUs (AMD EPYC, Intel Xeon).", "r²SCAN+rVV10 relaxation in VASP, 6 runs (97 to 103 atoms): 312 to 672 s each on 16 vCPUs (AMD EPYC, Intel Xeon).", "r²SCAN response to a field in VASP (97 atoms): 1,896 s on 16 vCPUs (Intel Xeon).", "r²SCAN+rVV10 force constants in VASP (97 atoms): 390 s on 16 vCPUs (AMD EPYC).", "r²SCAN+rVV10 elastic constants in VASP, 6 runs (97 to 103 atoms): 597 to 1,700 s each on 16 vCPUs (AMD EPYC, Intel Xeon).", "HSE06 levels in VASP, 4 runs (97 to 103 atoms): 138 to 186 s each on 16 vCPUs (AMD EPYC, Intel Xeon).", "r²SCAN optical spectrum in VASP, 4 runs (97 to 103 atoms): 291 to 616 s each on 16 vCPUs (AMD EPYC, Intel Xeon).", "r²SCAN response to a field in VASP, with no result, 3 runs: 60 to 118 s each on 16 vCPUs (AMD EPYC)."]}